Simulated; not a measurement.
{"material": "amorphous SiO₂/largely crystalline HfO₂ with an oxide layer of 50% Ge and 50% Sr", "family": "dipole layers between amorphous silica and largely crystalline hafnia", "design": {"dopant": "Ge", "codopant": "Sr", "share": 50}, "added_cations_1e14_per_cm2": {"Ge": 3.63, "Sr": 3.63}, "method": "Learned potentials made this structure. NEP89 quenched the two films, and PET-MAD relaxed them, and then, with every mass set to 25 u, melted the middle of the stack at 5000 K, held it at 3200 K for 4.5 ps, cooled it to 1400 K in 9 ps and then to 100 K, and relaxed it. r²SCAN at 500 eV (PAW, Γ point, dipole correction) then relaxed it for up to 12 steps, towards 0.12 eV/Å. Atoms tagged 0 stayed where the potentials put them, and those tagged 2 moved as one body. The undoped stacks' and crystalline oxides' values were calculated beforehand in the DFT code, with the same PAW files. A threshold shift is the vacuum step of a blank, which is the same stack with a layer of HfO₂, less this stack's.", "check_against_measurements": "This method missed its check: for six elements, differences between mean shifts were 0.32 V off, where 0.25 was allowed and predicting no change gives 0.44. That supports a large change's direction, and not its size. The other quantities are unchecked. No measured shift was compared for Ge. Measured with Sr alone, in other stacks: the most negative of five caps of unknown dose (Kirsch et al., Applied Physics Letters, 2008), whose shifts were 0.25 to 0.6 V in size (Sivasubramani et al., VLSI Symposium 2007).", "limits": "There is no silicon channel, gate metal or fixed charge, and the layer was put at the interface by hand. The potentials have no explicit long-range electrostatics. PET-MAD's energies favour large dipoles more than r²SCAN's do, so it probably exaggerates differences between layers. The slab's free faces can set its gap. The melt's height is fixed by an assumed volume for each oxide, which the added thickness mostly repeats.", "note": "This is one small glass. Its step scatters from glass to glass by 0.6 to 1.2 V, depending on the layer, so only the mean of many is a prediction. A state's shares are as the DFT code divides it among the atoms, and another division would give other shares.", "zero_of_the_shifts": "The blank only adds HfO₂ to HfO₂, which should shift nothing, yet its vacuum step lies 0.26 ± 0.05 V from that of the stack with no layer, for an unknown cause. So the zero of these shifts is unsure by about that much, and those from the blank were mostly more negative than the measured ones.", "threshold_shift_of_all_cells_V": {"mean": -0.64, "standard_error": 0.074, "cells": 128, "mean_from_the_stack_with_no_layer": -0.375}, "r2SCAN": {"vacuum_step_hafnia_less_silica_eV": -0.853, "slab_gap_eV": 3.517, "highest_filled_state_shares": {"Si": 0.04, "O": 0.94, "Hf": 0.01, "Ge": 0.0, "Sr": 0.01}, "lowest_empty_state_shares": {"Si": 0.0, "O": 0.39, "Hf": 0.61, "Ge": 0.0, "Sr": 0.0}, "threshold_shift_V": -1.168, "largest_force_left_eV_per_angstrom": 0.094, "dopants": {"Ge": {"effective_coordination_number": 4.07, "oxygen_bond_angstrom": 1.77, "share_of_its_oxygens_on_Si": 0.18, "share_of_its_oxygens_on_Hf": 0.65}, "Sr": {"effective_coordination_number": 4.41, "oxygen_bond_angstrom": 2.478, "share_of_its_oxygens_on_Si": 0.47, "share_of_its_oxygens_on_Hf": 0.4}}, "Si_O_Si_bridges": 44, "oxygens_on_one_Si": 8, "O_O_bonds": 0}, "structure_from_the_learned_potentials": {"cell_angstrom": [10.5, 10.5, 29.0], "elements": "Si O O Si O O Si O O O O O O O O O O O Si Si O Si O O O O Si Si O O Si O O Si Si O Si O Si Si O O O O Si Si O O O O O O O Si Si O O O Si Si Si O O Si O O O Si O O O Si O Hf Hf O Hf O O O Hf O O Hf O O O O O O Hf Hf Hf O O O O Hf O Hf Hf O O Hf Hf O O Hf O Hf Hf O Hf O Hf O Hf O O O O O Hf O O Hf O O O Hf O O O O O O O O O O O Hf O Hf Ge O Sr Ge Sr O O Sr O O O Sr O O Ge O Ge O O O", "tags": "11011001011100100110111101100100010001010000011110010010001101101000101011122212211221222112121122221112122112222112111122112212112121122122111211111111111111111111", "positions_angstrom": [[5.367, 9.804, 11.033], [3.328, 6.713, 9.741], [6.627, 9.704, 5.383], [9.48, 2.876, 11.908], [8.402, 6.041, 12.196], [6.718, 4.893, 7.577], [4.509, 2.993, 8.29], [5.854, 2.941, 9.19], [7.6, 8.615, 7.675], [7.993, 2.329, 12.141], [5.818, 5.763, 11.824], [6.629, 9.606, 10.041], [5.556, 5.339, 5.24], [1.045, 4.351, 5.901], [4.14, 10.064, 9.948], [8.348, 3.036, 8.24], [1.243, 9.675, 5.514], [7.523, 4.643, 10.161], [1.974, 6.622, 10.658], [0.204, 8.68, 6.291], [4.843, 8.504, 11.832], [2.353, 0.089, 13.701], [2.271, 0.369, 12.066], [0.899, 7.72, 10.165], [4.457, 6.346, 7.36], [10.378, 6.783, 13.768], [3.688, 7.978, 12.847], [7.862, 9.688, 6.46], [9.864, 2.401, 6.204], [1.405, 5.076, 10.37], [4.021, 10.445, 8.4], [7.293, 3.114, 5.792], [2.915, 6.08, 5.267], [0.898, 3.594, 9.83], [3.371, 5.82, 8.422], [4.822, 3.277, 6.711], [7.117, 3.914, 8.821], [0.694, 10.43, 10.042], [1.555, 5.878, 6.156], [7.244, 5.94, 11.099], [3.652, 4.265, 8.84], [3.831, 10.454, 5.279], [1.917, 5.953, 7.738], [3.85, 1.557, 8.489], [6.113, 4.17, 6.238], [1.095, 1.008, 11.17], [7.212, 7.116, 9.964], [10.053, 4.082, 12.844], [5.673, 0.518, 12.054], [1.891, 1.73, 6.132], [5.171, 9.845, 7.418], [1.801, 2.385, 10.546], [8.015, 0.734, 6.949], [0.844, 2.901, 6.637], [9.462, 5.567, 13.397], [9.223, 9.119, 5.782], [2.683, 10.059, 7.564], [0.941, 3.118, 8.25], [0.155, 8.988, 9.5], [7.619, 8.542, 9.335], [2.395, 0.167, 6.078], [3.185, 9.206, 13.765], [8.685, 5.022, 14.719], [8.362, 2.306, 6.77], [2.54, 5.641, 17.985], [4.749, 7.971, 5.361], [0.517, 7.113, 5.899], [4.431, 6.442, 5.745], [9.096, 8.919, 9.857], [0.293, 8.938, 7.898], [9.909, 3.326, 10.383], [5.069, 9.499, 5.819], [5.316, 8.674, 17.953], [6.417, 2.206, 19.657], [7.2, 1.047, 13.59], [3.71, 9.054, 21.941], [4.827, 7.306, 22.229], [6.192, 0.303, 23.702], [10.288, 7.308, 20.13], [3.708, 5.559, 21.941], [4.825, 0.304, 22.227], [7.613, 4.129, 17.239], [7.551, 9.798, 14.289], [7.491, 9.048, 23.33], [3.71, 2.057, 21.939], [8.377, 7.539, 16.844], [8.96, 5.552, 21.941], [6.236, 2.049, 21.743], [8.635, 0.298, 23.752], [10.352, 0.332, 19.798], [9.115, 3.742, 18.496], [2.242, 9.053, 23.334], [1.151, 5.564, 19.604], [3.386, 3.806, 23.753], [2.358, 3.842, 19.723], [0.991, 10.488, 14.476], [8.635, 3.797, 23.751], [4.824, 3.807, 22.227], [8.64, 7.3, 23.758], [7.487, 2.048, 23.328], [3.886, 0.31, 18.303], [2.707, 1.959, 18.066], [3.163, 1.48, 14.087], [2.239, 2.055, 23.329], [3.758, 7.224, 18.48], [0.943, 3.805, 23.703], [8.961, 9.048, 21.94], [1.266, 8.999, 19.568], [5.054, 3.824, 20.075], [10.079, 7.3, 22.233], [10.075, 3.8, 22.228], [0.99, 9.043, 21.75], [7.49, 5.549, 23.33], [0.076, 8.493, 18.014], [6.431, 8.851, 19.584], [3.391, 7.307, 23.76], [1.306, 2.085, 19.542], [5.094, 5.577, 18.084], [9.67, 0.258, 16.778], [5.8, 2.218, 14.593], [6.238, 9.046, 21.746], [6.198, 7.3, 23.703], [3.778, 3.82, 18.163], [2.391, 0.275, 19.841], [6.193, 3.803, 23.701], [2.239, 5.555, 23.333], [5.364, 0.238, 19.93], [0.986, 2.048, 21.745], [5.21, 2.17, 18.146], [7.312, 3.824, 15.353], [6.237, 5.55, 21.745], [2.366, 7.264, 19.953], [0.988, 5.549, 21.747], [10.369, 3.812, 20.167], [0.132, 2.59, 17.923], [3.385, 0.306, 23.752], [8.959, 2.047, 21.937], [7.603, 3.952, 19.901], [0.948, 7.3, 23.708], [0.944, 0.305, 23.703], [8.194, 1.783, 18.774], [6.362, 5.507, 19.64], [5.086, 7.232, 20.123], [10.075, 0.299, 22.228], [9.238, 7.317, 18.351], [2.789, 8.998, 18.096], [9.991, 8.699, 15.282], [4.255, 1.927, 15.433], [6.423, 7.982, 15.586], [3.796, 3.431, 16.163], [4.265, 0.425, 16.317], [4.076, 2.389, 11.749], [2.52, 7.118, 12.101], [8.358, 2.179, 14.817], [3.827, 4.252, 12.989], [0.182, 1.995, 15.476], [7.658, 7.07, 19.385], [6.029, 5.22, 14.725], [9.189, 0.34, 18.388], [8.045, 9.664, 18.967], [4.977, 5.417, 13.368], [4.421, 7.026, 13.933], [10.422, 1.524, 12.152], [10.007, 5.623, 18.274]]}, "structure_after_r2SCAN": {"cell_angstrom": [10.5, 10.5, 29.0], "elements": "Si O O Si O O Si O O O O O O O O O O O Si Si O Si O O O O Si Si O O Si O O Si Si O Si O Si Si O O O O Si Si O O O O O O O Si Si O O O Si Si Si O O Si O O O Si O O O Si O Hf Hf O Hf O O O Hf O O Hf O O O O O O Hf Hf Hf O O O O Hf O Hf Hf O O Hf Hf O O Hf O Hf Hf O Hf O Hf O Hf O O O O O Hf O O Hf O O O Hf O O O O O O O O O O O Hf O Hf Ge O Sr Ge Sr O O Sr O O O Sr O O Ge O Ge O O O", "tags": "11011001011100100110111101100100010001010000011110010010001101101000101011122212211221222112121122221112122112222112111122112212112121122122111211111111111111111111", "positions_angstrom": [[5.341, 9.699, 11.005], [3.289, 6.696, 9.748], [6.627, 9.704, 5.383], [9.459, 2.719, 11.878], [8.461, 5.958, 12.199], [6.718, 4.893, 7.577], [4.509, 2.993, 8.29], [5.855, 2.941, 9.184], [7.6, 8.615, 7.675], [7.982, 2.142, 12.068], [5.872, 5.722, 11.792], [6.597, 9.531, 10.012], [5.556, 5.339, 5.24], [1.045, 4.351, 5.901], [4.125, 10.05, 9.94], [8.348, 3.036, 8.24], [1.243, 9.675, 5.514], [7.577, 4.596, 10.163], [1.924, 6.567, 10.647], [0.204, 8.68, 6.291], [4.807, 8.364, 11.724], [2.326, -0.08, 13.593], [2.257, 0.195, 11.959], [0.848, 7.672, 10.155], [4.457, 6.346, 7.36], [10.462, 6.47, 13.817], [3.679, 7.862, 12.778], [7.862, 9.688, 6.46], [9.864, 2.401, 6.204], [1.354, 5.03, 10.354], [4.021, 10.445, 8.4], [7.293, 3.114, 5.792], [2.915, 6.08, 5.267], [0.888, 3.536, 9.836], [3.371, 5.82, 8.422], [4.822, 3.277, 6.711], [7.117, 3.914, 8.821], [0.68, 10.411, 9.96], [1.555, 5.878, 6.156], [7.304, 5.892, 11.097], [3.652, 4.265, 8.84], [3.831, 10.454, 5.279], [1.917, 5.953, 7.738], [3.85, 1.557, 8.489], [6.113, 4.17, 6.238], [1.101, 0.928, 11.121], [7.292, 7.065, 9.959], [9.986, 3.878, 12.879], [5.64, 0.378, 12.059], [1.891, 1.73, 6.132], [5.171, 9.845, 7.418], [1.799, 2.319, 10.532], [8.015, 0.734, 6.949], [0.844, 2.901, 6.637], [9.434, 5.367, 13.423], [9.223, 9.119, 5.782], [2.683, 10.059, 7.564], [0.941, 3.118, 8.25], [0.138, 8.957, 9.489], [7.627, 8.505, 9.326], [2.395, 0.167, 6.078], [3.248, 9.104, 13.698], [8.532, 4.863, 14.683], [8.362, 2.306, 6.77], [2.38, 5.271, 17.756], [4.749, 7.971, 5.361], [0.517, 7.113, 5.899], [4.431, 6.442, 5.745], [9.083, 8.934, 9.859], [0.293, 8.938, 7.898], [9.906, 3.222, 10.381], [5.069, 9.499, 5.819], [5.181, 8.341, 17.714], [6.281, 1.803, 19.383], [7.177, 0.912, 13.55], [3.582, 8.657, 21.661], [4.699, 6.909, 21.95], [6.064, -0.094, 23.423], [10.165, 6.925, 19.853], [3.58, 5.162, 21.662], [4.697, -0.092, 21.948], [7.342, 4.075, 17.297], [7.544, 9.652, 14.152], [7.362, 8.651, 23.051], [3.582, 1.66, 21.66], [8.25, 7.248, 16.611], [8.832, 5.155, 21.662], [6.108, 1.652, 21.464], [8.507, -0.098, 23.473], [10.209, -0.027, 19.535], [8.974, 3.376, 18.329], [2.114, 8.656, 23.055], [1.025, 5.199, 19.336], [3.258, 3.41, 23.474], [2.222, 3.463, 19.502], [0.958, 10.249, 14.333], [8.506, 3.4, 23.472], [4.696, 3.41, 21.948], [8.511, 6.904, 23.479], [7.359, 1.651, 23.049], [3.76, -0.086, 18.053], [2.584, 1.577, 17.815], [3.077, 1.337, 13.962], [2.111, 1.658, 23.05], [3.629, 6.85, 18.232], [0.815, 3.408, 23.424], [8.833, 8.651, 21.661], [1.146, 8.627, 19.307], [4.942, 3.434, 19.778], [9.951, 6.903, 21.953], [9.947, 3.403, 21.949], [0.862, 8.647, 21.471], [7.362, 5.152, 23.051], [-0.041, 8.126, 17.762], [6.32, 8.451, 19.334], [3.263, 6.91, 23.481], [1.186, 1.703, 19.283], [4.912, 5.211, 17.822], [9.61, -0.052, 16.535], [5.722, 2.028, 14.522], [6.11, 8.65, 21.467], [6.07, 6.904, 23.424], [3.634, 3.479, 17.968], [2.267, -0.107, 19.59], [6.065, 3.406, 23.422], [2.111, 5.158, 23.054], [5.223, -0.137, 19.662], [0.858, 1.652, 21.466], [5.1, 1.813, 17.847], [7.162, 3.685, 15.357], [6.109, 5.153, 21.466], [2.241, 6.898, 19.699], [0.859, 5.152, 21.468], [10.243, 3.44, 19.906], [-0.003, 2.252, 17.697], [3.257, -0.091, 23.473], [8.831, 1.651, 21.658], [7.498, 3.503, 19.768], [0.82, 6.903, 23.429], [0.816, -0.092, 23.424], [8.038, 1.443, 18.417], [6.296, 5.072, 19.28], [4.983, 6.827, 19.836], [9.947, -0.098, 21.949], [9.118, 6.94, 18.091], [2.654, 8.628, 17.828], [10.0, 8.423, 15.166], [4.182, 1.665, 15.33], [6.327, 7.922, 15.428], [3.631, 3.166, 15.976], [4.18, 0.087, 16.072], [4.069, 2.226, 11.702], [2.45, 7.052, 12.093], [8.256, 2.064, 14.842], [3.733, 4.214, 12.686], [0.14, 1.774, 15.301], [7.544, 6.701, 19.136], [5.861, 4.945, 14.618], [9.057, -0.005, 18.118], [7.891, 9.344, 18.703], [4.908, 5.28, 13.224], [4.419, 6.891, 13.833], [10.44, 1.402, 12.135], [9.872, 5.246, 18.008]]}, "run_times": ["melt and quench of 2 cells with the learned potential PET-MAD, 64 runs (164 atoms): 3,518 to 6,139 s each on 4 vCPUs (AMD EPYC).", "r²SCAN relaxation, 128 runs (164 atoms): 112 to 991 s each on 16 vCPUs (AMD EPYC, Intel Xeon).", "HSE06 single point, 4 runs (164 atoms): 433 to 729 s each on 16 vCPUs (AMD EPYC, Intel Xeon)."]}